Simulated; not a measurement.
{"step": "HMe-amd* → Me-amd* + H*", "abbreviations": {"HMe-amd": "N,N'-dimethylacetamidine, C4H10N2", "Me-amd": "N,N'-dimethylacetamidinate, C4H9N2"}, "face": "RhAl(110)", "about": "Part of a network of reactions for the thermal atomic layer deposition of RhAl on itself. The slab was cut from the crystal at rev-vdW-DF2's lattice (a = 2.990 Å), and is 6.4 Å thick, with its lowest 50% of atoms held and Al and Rh outermost. In rev-vdW-DF2 it had the lowest surface energy of 8 endings of 5 low-index faces that aren't polar, each in its smallest cell, at chemical potentials midway between those of the film's equilibria with its two neighbouring solids. In rev-vdW-DF2's tests of this slab with Cl, CO and an adatom, a finer k-mesh than the energies' moved an energy of adsorption by up to 0.04 eV (2.3%), a wider cell (where the site was the same) by 0.009 eV (0.5%), and more held layers by 0.06 eV (3.7%), where the percentages are of those energies' mean size.", "method": "Plane-wave PAW DFT in our DFT code. rev-vdW-DF2 made the structures and vibrations, from starts that learned potentials proposed, and r²SCAN+rVV10, optB88-vdW and RPBE are single points on those structures. optB88-vdW is close kin to rev-vdW-DF2, so their agreement shows little, and RPBE has no dispersion, so it binds large fragments too weakly. A star marks what is adsorbed. Each fragment is alone in its cell on a clean face, where a film that grows is crowded and rough. Energies are electronic, with no zero-point energy unless they say so. The slab is Al32Rh32, with its lowest 32 atoms held, in a cell of 1.01 nm² by 25 Å, with a dipole correction. Its k-mesh is 2×2 shifted for structures and 3×3 for energies, which are extrapolated from a Gaussian smearing of 0.2 eV. Each energy had a search for lower electronic states. rev-vdW-DF2's also tested for a magnet, and the other methods have spin only where it found one. Wavenumbers are with the slab held still, so by the reduced mass the stretch of a bond to one of its atoms is too low, by up to about half where that atom is much the lighter. Reactants and products are each at their lowest found, and apart, from runs that aren't among those timed here. Free molecules and solids were relaxed in rev-vdW-DF2 too, in cells and meshes of their own, and each method has one cutoff for them and the slab. Atoms count as bonded within 1.22 times the sum of their covalent radii plus 0.1 Å, and hollows of different stacking aren't told apart.", "search": "The learned potential PET-MAD began 18 scans and 40 guesses with the bonds half made, and refined the lowest, which it also tried at 24 other places. Another learned potential climbed from 32 copies of the lowest tops. DFT tried 4 of the lowest paths, and a lower one may exist. Moves between sites and conformers are taken to be faster than the step. One calculator jumped between all these structures, which is the likely cause of any warning on its trajectory's energy.", "known_errors": ["Against 15 barriers of small molecules on Ru, Rh, Ir and NiAl, derived from measurements (three are those of functionals that match molecular beams, one of them RPBE), the mean absolute error was 0.41 eV (46% of the mean size) in rev-vdW-DF2, 0.50 (55%) in r²SCAN+rVV10, 0.35 (39%) in optB88-vdW and 0.16 (18%) in RPBE. On average rev-vdW-DF2 put the 7 from the gas 0.56 eV (77%) too low, the 5 splittings on the surface 0.29 eV (31%) too low and the 3 recombinations 0.28 eV (22%) too high. In rev-vdW-DF2, 29 differences between them of over 0.2 eV (0.87 on average) were 58% off, and 86% had the right sign. So rev-vdW-DF2 missed our pass mark (0.2 eV and 25%, with differences under 50% off and 85% right in sign). RPBE met it. Trends between faces are barely tested. No measured case had a halogen, a precursor or a large ligand, or was on Mo or a silicide.", "A random 162 steps were searched again on PET-MAD alone, about three times as hard and from another seed. In rev-vdW-DF2 its top was over 0.1 eV lower (about 14% of a typical barrier) in 24, and that much higher in 11. Only 10 of the lower ones were converged saddles that lead to the products, and those were at most 0.5 eV lower.", "As a test of the program alone, VASP made r²SCAN+rVV10 single points on the same structures for 1099 steps of smaller fragments without spin. Its barriers differed from our DFT code's by a mean 0.004 eV (0.6% of their mean size), and by at most 0.03."], "outcome": "The top is a saddle that was converged on DFT's forces, with a negative curvature along its mode. DFT relaxations from its two sides gave the structures before and after it. Those could stop at 0.05 eV/Å, so either may be a shelf and no true minimum.", "top_above_the_reactants_eV": {"rev-vdW-DF2": 0.43, "r²SCAN+rVV10": 0.46, "optB88-vdW": 0.48, "RPBE": 0.15, "range": "0.33 eV, 87% of their mean size (0.05 eV without RPBE)"}, "top_above_the_free_molecule_eV": {"rev-vdW-DF2": -0.96, "r²SCAN+rVV10": -1.1, "optB88-vdW": -0.95, "RPBE": 0.4, "range": "1.50 eV, 176% of their mean size (0.15 eV without RPBE)", "signs": "differ, but only by RPBE's"}, "reaction_energy_eV": {"rev-vdW-DF2": -0.49, "r²SCAN+rVV10": -0.56, "optB88-vdW": -0.47, "RPBE": -0.79, "range": "0.32 eV, 55% of their mean size (0.09 eV without RPBE)", "signs": "agree"}, "rates": {"about": "By transition-state theory, at kT/h over the highest in free energy of the top and the two sides, with no tunnelling, diffusion or count of equivalent paths. Where two fragments meet, a constant is per site, and is to be multiplied by both coverages. The adsorbate's atoms vibrate harmonically on a rigid slab, with imaginary modes and those under 50 cm⁻¹ raised to that, which understates the entropy of what is loosely bound.", "°C": [200, 300, 400], "forward": {"rev-vdW-DF2_zero_point_change_to_the_top_eV": -0.19, "rev-vdW-DF2_prefactor_over_the_top_at_300_°C_per_s": "1.2e+14", "log10_rate_constant_per_s": {"rev-vdW-DF2": [11.5, 12.0, 12.4], "r²SCAN+rVV10": [11.1, 11.7, 12.1], "optB88-vdW": [10.9, 11.6, 12.0], "RPBE": [13.0, 13.1, 13.1], "range": [2.1, 1.5, 1.1], "range_without_RPBE": [0.6, 0.4, 0.4]}}, "backward": {"rev-vdW-DF2_zero_point_change_to_the_top_eV": -0.02, "rev-vdW-DF2_prefactor_over_the_top_at_300_°C_per_s": "5.1e+12", "log10_rate_constant_per_s": {"rev-vdW-DF2": [3.1, 4.8, 6.0], "r²SCAN+rVV10": [1.9, 3.9, 5.2], "optB88-vdW": [2.8, 4.5, 5.8], "RPBE": [1.5, 3.3, 4.6], "range": [1.6, 1.5, 1.4], "range_without_RPBE": [1.2, 0.9, 0.8]}}, "from_the_gas": {"about": "Of an ideal gas that is trapped at every collision, and then either leaves or takes this step, on 15 sites a nm².", "collisions_per_site_and_s_at_10_Pa": [8700.0, 7900.0, 7300.0], "log10_chance_per_collision": {"rev-vdW-DF2": [0.0, 0.0, 0.0], "r²SCAN+rVV10": [0.0, 0.0, 0.0], "optB88-vdW": [0.0, 0.0, 0.0], "RPBE": [-10.3, -9.6, -9.1], "range": [10.3, 9.6, 9.1], "range_without_RPBE": [0.0, 0.0, 0.0]}}}, "in_rev-vdW-DF2": {"apart": {"HMe-amd*": "N to 1 Al and 1 Rh; C to 1 Rh; N to 1 Al", "Me-amd*": "N to 1 Al; N to 1 Rh", "H*": "H to 1 Al and 2 Rh"}, "along_the_path": {"before": {"eV_against_the_top_on_the_structures_mesh": -0.26, "parting_N11–H12_Å": 1.04, "bonded": "N to 1 Rh"}, "top": {"eV_against_the_top_on_the_structures_mesh": 0.0, "parting_N11–H12_Å": 1.36, "bonded": "N to 1 Rh; N to 1 Al; H to 1 Rh"}, "after": {"eV_against_the_top_on_the_structures_mesh": -0.92, "parting_N11–H12_Å": 3.62, "bonded": "N to 1 Rh; N to 1 Al; H to 1 Al and 2 Rh"}}, "at_the_top": {"bonds_to_the_slab_Å": {"N5–Rh(s)": [2.15], "N11–Al(s)": [2.08], "H12–Rh(s)": [1.82]}, "own_bonds_Å": {"C1–N5": 1.46, "N5–C6": 1.31, "C6–C7": 1.51, "C6–N11": 1.38, "N11–C13": 1.47}, "bader_charge_e": -0.35, "bader_charges_e": {"C1": 0.31, "N5": -1.09, "C6": 0.99, "C7": 0.02, "N11": -1.21, "C13": 0.3}, "work_function_eV": {"clean": 5.05, "with_it": 3.6}, "d_band_centre_of_the_bonded_atoms_when_clean_eV": -1.61, "largest_move_of_a_slab_atom_Å": 0.15, "wavenumbers_cm-1": "1046i 53 81 90 111 131 141 216 218 230 252 355 372 439 512 567 592 781 895 933 980 1012 1025 1076 1101 1110 1128 1143 1318 1354 1374 1402 1411 1418 1428 1433 1445 1460 1540 2874 2889 2926 2950 2959 2999 3005 3020 3071", "structure_Å": "C1 0.00 0.00 2.78; H2 -0.21 0.40 3.78; H3 0.76 -0.80 2.86; H4 0.44 0.81 2.18; N5 -1.19 -0.49 2.08; C6 -2.24 -0.81 2.80; C7 -2.21 -0.83 4.31; H8 -2.32 0.19 4.72; H9 -3.01 -1.44 4.72; H10 -1.25 -1.23 4.68; N11 -3.39 -1.19 2.14; H12 -3.17 -2.32 1.41; C13 -4.61 -1.41 2.93; H14 -4.87 -0.50 3.50; H15 -4.53 -2.27 3.61; H16 -5.44 -1.59 2.23; Rh(s) -1.03 -0.70 -0.05; Al(s) -3.66 -0.65 0.15; Rh(s) -2.80 -3.18 -0.16"}}, "notes": ["In RPBE the reactant lies above the free molecule at this structure, so that method's rates here mean little.", "No barrier was sought between the gas and its adsorbed state."], "run_times": ["a search for a fragment's poses with the learned potential PET-MAD (80 atoms): 448 s on 16 vCPUs (AMD EPYC).", "a search for a step's saddles with the learned potential PET-MAD (80 atoms): 366 s on 16 vCPUs (AMD EPYC).", "rev-vdW-DF2 search for a saddle and its ends in our DFT code, with the learned potential PET-MAD choosing the steps, 2 runs (80 atoms): 517 to 717 s each on 16 vCPUs (AMD EPYC, Intel Xeon).", "rev-vdW-DF2 relaxation of a slab in our DFT code (64 atoms): 21 s on 16 vCPUs (AMD EPYC).", "rev-vdW-DF2 single point on a slab in our DFT code, with a search for lower electronic states, 3 runs (64 to 80 atoms): 12 to 179 s each on 16 vCPUs (AMD EPYC).", "r²SCAN+rVV10 single point on a slab in our DFT code, with a search for lower electronic states, 2 runs (64 to 80 atoms): 72 to 119 s each on 16 vCPUs (AMD EPYC).", "optB88-vdW single point on a slab in our DFT code, with a search for lower electronic states, 2 runs (64 to 80 atoms): 21 to 43 s each on 16 vCPUs (AMD EPYC).", "RPBE single point on a slab in our DFT code, with a search for lower electronic states, 2 runs (64 to 80 atoms): 18 to 41 s each on 16 vCPUs (AMD EPYC, Intel Xeon).", "searches for saddles and their ends with a learned potential, and not DFT (80 atoms): 23 s on one shared H100.", "rev-vdW-DF2 force constants of an adsorbate by finite differences in our DFT code, 3 runs (80 atoms): 287 to 426 s each on 16 vCPUs (AMD EPYC)."]}